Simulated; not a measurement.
{"series": "BH2F*, on the clean faces of conductors", "what_changes": "the face", "about": "These values are gathered from the members' own records, and the series may have further members that aren't given here. A pair of members is compared in the methods that have both. The methods disagree on it if two put it in opposite orders, each by more than any stated margin, and it's otherwise too close to tell if one is within that margin. Signs are counted likewise. A percentage is null where the mean size is within the margin. Agreement between methods doesn't show that they're right.", "quantities": [{"quantity": "the energy of BH2F(g) → BH2F*, in eV", "methods_and_checks": ["Plane-wave PAW DFT. rev-vdW-DF2 made the structures and vibrations, from starts that learned potentials proposed, and r²SCAN+rVV10, optB88-vdW and RPBE are single points on those structures. optB88-vdW is close kin to rev-vdW-DF2, so their agreement shows little, and RPBE has no dispersion, so it binds large fragments too weakly. A star marks what is adsorbed. Each fragment is alone in its cell on a clean face, where a film that grows is crowded and rough. Energies are electronic, with no zero-point energy unless they say so. Against 9 binding energies of H, O and small molecules on Ru, Rh and Ir, derived from measurements, the mean absolute error was 0.33 eV (29% of the mean size) in rev-vdW-DF2, 0.49 (43%) in r²SCAN+rVV10, 0.33 (29%) in optB88-vdW and 0.29 (25%) in RPBE. In rev-vdW-DF2, all of them were too strong. RPBE's error is mostly that of NH₃ and two alkanes, which it binds too weakly or not at all. In rev-vdW-DF2, 7 differences between them of over 0.2 eV (0.61 on average) were 25% off, and 100% had the right sign. So rev-vdW-DF2 missed our pass mark (0.2 eV and 25%, with differences under 50% off and 85% right in sign). Trends between faces are barely tested. No measured case had a halogen, a precursor or a large ligand, or was on Mo or a compound."], "members": [{"member": "Ir(211)", "note": "In DFT 3 of its 4 starts didn't stay whole, and the lowest of those became BF* + 2 H*, so this minimum may be a high and short-lived one, whose energy is no guide to how strongly the face binds it.", "rev-vdW-DF2": -1.32, "r²SCAN+rVV10": -1.66, "optB88-vdW": -1.2, "RPBE": -0.75}, {"member": "Mo(110)", "rev-vdW-DF2": -2.05, "r²SCAN+rVV10": -2.3, "optB88-vdW": -1.94, "RPBE": -1.48}, {"member": "Mo(111)", "rev-vdW-DF2": -1.95, "r²SCAN+rVV10": -2.25, "optB88-vdW": -1.81, "RPBE": -1.31}, {"member": "Mo(321)", "rev-vdW-DF2": -1.99, "r²SCAN+rVV10": -2.23, "optB88-vdW": -1.87, "RPBE": -1.39}, {"member": "Rh(100)", "note": "In DFT 4 of its 5 starts didn't stay whole, and the lowest of those became BF* + 2 H*, so this minimum may be a high and short-lived one, whose energy is no guide to how strongly the face binds it.", "rev-vdW-DF2": -0.1, "r²SCAN+rVV10": -0.14, "optB88-vdW": -0.14, "RPBE": 0.04}, {"member": "Rh(111)", "note": "In DFT 5 of its 6 starts didn't stay whole, and the lowest of those became BF* + 2 H*, so this minimum may be a high and short-lived one, whose energy is no guide to how strongly the face binds it.", "rev-vdW-DF2": -0.1, "r²SCAN+rVV10": -0.13, "optB88-vdW": -0.14, "RPBE": 0.03}, {"member": "Rh(211)", "note": "In DFT 1 of its 2 starts didn't stay whole, and the lowest of those became BF* + 2 H*, so this minimum may be a high and short-lived one, whose energy is no guide to how strongly the face binds it.", "rev-vdW-DF2": -2.07, "r²SCAN+rVV10": -2.43, "optB88-vdW": -1.93, "RPBE": -1.56}, {"member": "Ru(0001)", "rev-vdW-DF2": -2.2, "r²SCAN+rVV10": -2.56, "optB88-vdW": -1.99, "RPBE": -1.62}, {"member": "W(110)", "rev-vdW-DF2": -2.2, "r²SCAN+rVV10": -2.53, "optB88-vdW": -2.05, "RPBE": -1.71}], "agreement": {"margin": 0.05, "all methods but RPBE": {"on_each_member's_sign": {"agree": 9, "disagree": 0}, "on_each_pair's_order": {"agree": 30, "disagree": 0, "too_close_to_tell": 6}}, "all methods": {"on_each_member's_sign": {"agree": 7, "disagree": 0, "too_close_to_tell": 2}, "on_each_pair's_order": {"agree": 30, "disagree": 0, "too_close_to_tell": 6}}, "r²SCAN+rVV10 against rev-vdW-DF2": {"on_each_member's_sign": {"agree": 9, "disagree": 0}, "on_each_pair's_order": {"agree": 31, "disagree": 0, "too_close_to_tell": 5}, "mean_difference": -0.25, "mean_absolute_difference_as_percent_of_the_mean_size": 16.1, "mean_absolute_difference_in_changes_between_members_as_percent_of_their_mean_size": 15.7}, "optB88-vdW against rev-vdW-DF2": {"on_each_member's_sign": {"agree": 9, "disagree": 0}, "on_each_pair's_order": {"agree": 31, "disagree": 0, "too_close_to_tell": 5}, "mean_difference": 0.101, "mean_absolute_difference_as_percent_of_the_mean_size": 7.7, "mean_absolute_difference_in_changes_between_members_as_percent_of_their_mean_size": 10.1}, "RPBE against rev-vdW-DF2": {"on_each_member's_sign": {"agree": 7, "disagree": 0, "too_close_to_tell": 2}, "on_each_pair's_order": {"agree": 32, "disagree": 0, "too_close_to_tell": 4}, "mean_difference": 0.47, "mean_absolute_difference_as_percent_of_the_mean_size": 30.3, "mean_absolute_difference_in_changes_between_members_as_percent_of_their_mean_size": 22.5}}}]}